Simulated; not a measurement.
{"formula": "DyMo6S8", "space_group": "R-3", "property": "Bader charges", "method": {"name": "r²SCAN, with Bader's analysis of the density", "program": "our DFT code", "known_error": "In our tests on ten compounds of lanthanides with 4f in the core, our DFT code's charge on the lanthanide was 0.03 to 0.08 e higher than VASP's, and no other element's differed by more."}, "notes": ["Sites are numbered by element in the order of the structure's list, and are given only where an element's atoms differ by 0.05 e or more.", "A Bader charge is not an oxidation state: in a salt it's usually smaller, and in an alloy it also counts how the atoms share the space.", "Our own script averages the atoms' charges, and gives any maximum of the density on a bond between two like atoms of a non-metal or metalloid to those atoms.", "Electrons between the atoms, as in an electride, count as an atom's unless the density has a maximum there.", "The remaining notes are on the crystal's structure and ground state.", "Dy is calculated as trivalent, with its 4f electrons held in the core, so their moment and levels are left out. Its PAW file is pslibrary's, regenerated with an added f projector that was set by agreement with VASP."], "structure": {"cell": {"a": 9.125, "c": 11.322}, "sites": [["Dy", "3a", 0, 0, 0], ["Mo", "18f", 0.0179, 0.1757, 0.4024], ["S", "6c", 0, 0, 0.2383], ["S", "18f", 0.0022, 0.6221, 0.7489]], "relaxed_in": "r²SCAN", "starting_structure": "a calculated one from the Materials Project"}, "values": {"mean_charges_e": {"Dy": 2.01, "Mo": 0.98, "S": -0.99}, "charges_of_unlike_sites_e": {"S1": -0.95, "S2": -1.0}, "mean_basin_volumes_Å3": {"Dy": 16.6, "Mo": 13.2, "S": 22.1}}, "ground_state": {"method": "r²SCAN", "program": "our DFT code", "energy_above_hull_meV_per_atom": 0, "magnetic_order_without_4f_moments": "none"}, "notes_on_the_results": {"notes": ["The remaining notes are on the crystal's structure and ground state.", "The ground state's Fermi level lies about 0.2 eV below a gap of about 1.1 eV, with 1 hole between them for every 15 atoms."]}, "run_times": {"this_property": ["Our DFT code, r²SCAN single point with Bader charges (15 atoms, 432 k-points): 15 s on 16 vCPUs (AMD EPYC)."]}}